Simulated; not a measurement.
{"formula": "C12H14N2NiO4", "space_group": "C2/c", "property": "electric field gradients and quadrupole couplings", "method": {"name": "r²SCAN+rVV10", "program": "our DFT code", "known_error": "In our tests on 74 crystals, none a known magnet or with a U, 83 quadrupole couplings lay typically 10% from the measured ones, but small ones can be far off, and in four salts with nearly degenerate d orbitals Fe's Mössbauer splittings were mostly 1.6 to 3 times too large."}, "notes": ["The gradients are for atoms at rest. Vzz is the tensor's principal value of largest size. A coupling is the size of eQVzz/h, for the isotope's tabulated quadrupole moment Q (Stone, IAEA, INDC(NDS)-0833, 2021). A site's number counts its element's sites in the structure's order.", "The gradient at Ni is less sure than the known error says. In our repeats of gradients over 0.3 × 10²¹ V/m² that passed our other checks, our DFT code's and VASP's sizes differed by over a quarter at 17 of 48 sites of Ni and 12 of 44 of Ir, against 4% of all others.", "The gradients are those of the magnetic state, whose order, uneven filling of the orbitals or slight distortion can give a site a gradient or an asymmetry that the structure's symmetry forbids. Where it makes a site's atoms differ, the largest is given. An NQR line leaves out the hyperfine field of that order, which would split it.", "Our tests had no ²H, and no ¹⁴N in a molecule. Where water or a CH₃, NH₃ or NH₄ group turns, a measured coupling is an average, and can be far smaller.", "The remaining notes are on the crystal's structure and ground state.", "Without a U, the gap in r²SCAN+rVV10 of a compound with moments on an open d shell can be several times too narrow.", "r²SCAN+rVV10 can choose the wrong magnetic order, or give one to a crystal that really has none."], "caution": "Some of these results are doubtful; see the notes after them.", "values": {"sites": {"N": {"Vzz_1e21_V_per_m2": -6.86, "asymmetry": 0.39, "Vzz_axis": "at 60° to the line to its nearest atom, an H", "isotope": "14N", "quadrupole_coupling_size_MHz": 3.39, "highest_NQR_line_MHz": 2.88}, "H1": {"Vzz_1e21_V_per_m2": 2.9, "asymmetry": 0.11, "isotope": "2H", "quadrupole_coupling_size_MHz": 0.201, "highest_NQR_line_MHz": 0.156}, "H2": {"Vzz_1e21_V_per_m2": 2.68, "asymmetry": 0.06, "isotope": "2H", "quadrupole_coupling_size_MHz": 0.185, "highest_NQR_line_MHz": 0.142}, "H3": {"Vzz_1e21_V_per_m2": 2.69, "asymmetry": 0.05, "isotope": "2H", "quadrupole_coupling_size_MHz": 0.186, "highest_NQR_line_MHz": 0.142}, "H4": {"Vzz_1e21_V_per_m2": 2.73, "asymmetry": 0.05, "isotope": "2H", "quadrupole_coupling_size_MHz": 0.189, "highest_NQR_line_MHz": 0.144}, "H5": {"Vzz_1e21_V_per_m2": 2.71, "asymmetry": 0.04, "isotope": "2H", "quadrupole_coupling_size_MHz": 0.187, "highest_NQR_line_MHz": 0.142}, "H6": {"Vzz_1e21_V_per_m2": 2.73, "asymmetry": 0.05, "isotope": "2H", "quadrupole_coupling_size_MHz": 0.189, "highest_NQR_line_MHz": 0.144}, "H7": {"Vzz_1e21_V_per_m2": 2.87, "asymmetry": 0.05, "isotope": "2H", "quadrupole_coupling_size_MHz": 0.198, "highest_NQR_line_MHz": 0.151}, "Ni": {"Vzz_1e21_V_per_m2": -1.16, "asymmetry": 0.01, "isotope": "61Ni", "quadrupole_coupling_size_MHz": 4.53, "highest_NQR_line_MHz": 2.27}, "C1": {"Vzz_1e21_V_per_m2": 2.55, "asymmetry": 0.35}, "C2": {"Vzz_1e21_V_per_m2": 2.45, "asymmetry": 0.32}, "C3": {"Vzz_1e21_V_per_m2": 3.62, "asymmetry": 0.38}, "C4": {"Vzz_1e21_V_per_m2": 2.64, "asymmetry": 0.44}, "C5": {"Vzz_1e21_V_per_m2": 3.37, "asymmetry": 0.14}, "C6": {"Vzz_1e21_V_per_m2": 3.17, "asymmetry": 0.11}, "O1": {"Vzz_1e21_V_per_m2": -10.3, "asymmetry": 0.77, "isotope": "17O", "quadrupole_coupling_size_MHz": 6.37, "highest_NQR_line_MHz": 1.75}, "O2": {"Vzz_1e21_V_per_m2": -9.59, "asymmetry": 0.84, "isotope": "17O", "quadrupole_coupling_size_MHz": 5.94, "highest_NQR_line_MHz": 1.61}}}, "structure": {"cell": {"a": 19.021, "b": 6.708, "c": 10.21, "beta": 109.03}, "sites": [["N", "8f", 0.0027, 0.1675, 0.0916], ["H", "8f", 0.0261, 0.2668, 0.0411], ["H", "8f", 0.0312, 0.1112, 0.6878], ["H", "8f", 0.0953, -0.0003, 0.4592], ["H", "8f", 0.1036, 0.2328, 0.5446], ["H", "8f", 0.1071, 0.0523, 0.2074], ["H", "8f", 0.1636, 0.3064, 0.1329], ["H", "8f", 0.2188, 0.381, 0.761], ["Ni", "4e", 0, 0.3505, 0.25], ["C", "8f", 0.0549, 0.0022, 0.6344], ["C", "8f", 0.068, 0.1022, 0.5105], ["C", "8f", 0.1127, 0.4601, 0.8748], ["C", "8f", 0.1836, 0.3521, 0.9397], ["C", "8f", 0.2011, 0.2788, 0.0746], ["C", "8f", 0.2328, 0.3234, 0.8656], ["O", "8f", 0.0554, 0.4219, 0.9078], ["O", "8f", 0.1099, 0.4074, 0.2846]], "relaxed_in": "r²SCAN+rVV10", "starting_structure": "a measured one from the Crystallography Open Database"}, "ground_state": {"method": "r²SCAN+rVV10", "program": "our DFT code", "energy_above_hull_meV_per_atom": 146, "magnetic_order": "antiferromagnetic"}, "notes_on_the_results": {"notes": ["By Löwdin's projections, N's p orbital along the axis of Vzz holds 1.63 electrons, and the two across it 1.22 each on average. These counts move charge from anions to cations, so they compare only between sites with like neighbours, and to about 0.03 electron. In our tests such counts followed large changes of a gradient, but not always those of about 10%.", "Where the asymmetry is near 1, Vzz's sign and axis say little."]}, "run_times": {"this_property": ["Our DFT code, r²SCAN+rVV10 single point with electric field gradients (66 atoms, 72 k-points, spin-polarised): 2.3 min on 16 vCPUs (AMD EPYC).", "Our DFT code, r²SCAN+rVV10 single point (66 atoms, 72 k-points, spin-polarised): 2.2 min on 16 vCPUs (AMD EPYC).", "Together these used 72 vCPU-minutes."]}}